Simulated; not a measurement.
{"formula": "SrO2", "space_group": "Pnma", "property": "point defect", "of": {"defect": "F on O's site", "site": ["O", "4c", 0.3705, 0.25, 0.574]}, "method": {"name": "r²SCAN supercell at one k-point, searched from several starting structures in PBEsol, corrected for its size, and set against HSE06's band edges", "program": "VASP 6.6.1, with our DFT code for the band edges and the permittivity, and pydefect 0.10.1 for the correction", "known_error": "Twenty donors' levels were 0.15 eV from measured ones on average, but the seven deeper than 0.1 eV were 0.4 off and the worst 1.4, and localised holes were up to 0.8 eV too deep; formation energies were 0.5 eV off for Schottky and Frenkel pairs, nearly all in halides, and a like calculation of neutral oxygen vacancies was 0.8 eV off."}, "notes": ["Charges from +1 to −1 were calculated, in a supercell of 48 atoms whose images lie 9.8 Å apart. There, at one mean-value k-point, away from Γ, VASP relaxed nine defect structures with PBEsol, and then, with r²SCAN, the best at each charge that the defect held. A relaxation stops, often at its first step in the second functional, once it is predicted to gain under 4 meV more in the first or 8 meV in the second, and that gain is counted. One that runs out of steps may have up to 50 meV left. The size correction (after Kumagai and Oba) uses a static permittivity of 7.8 to 10.2 by axis. Of two sites it is on the one that is lowest at a charge of +1, by 0.02 eV in PBEsol. Its other charges were started only there, and on another site its levels may differ.", "The remaining notes are on the crystal's structure and ground state.", "The crystal's structure is within 0.1 Å of space group Immm.", "The gap in r²SCAN is typically 20 to 30% too narrow, by our tests."], "caution": "Some of these results are doubtful; see the notes after them.", "values": {"host_band_gap_eV": 4.25, "stable_charges": [0, -1], "further_charges_may_be_stable": true, "transition_levels": [{"charges": "0/-1", "above_valence_band_eV": 1.62, "below_conduction_band_eV": 2.63, "kind": "hole localised at the defect"}], "formation_energy_with_fermi_level_at_valence_band_top_eV": {"0": 0.75, "-1": 2.37}, "formation_energy_with_fermi_level_in_mid_gap_eV": 0.24, "growth_for_these_energies": {"chemical_potentials_from_elements_at_0_K_eV": {"F": -3.52, "O": -0.27}, "in_equilibrium_with": ["solid SrO from the Materials Project", "solid SrF₂ from the Materials Project"]}, "unpaired_electrons": {"0": 1, "-1": 0}, "capture_of_a_carrier": {"charge_before": 0, "captures": "electron", "zero_phonon_line_eV": 2.63, "relaxation_energy_eV": 1.37, "mean_phonon_energy_meV": 93, "huang_rhys_factor": 14.8, "classical_barrier_to_nonradiative_capture_eV": 0.29, "emission_peak_if_radiative_eV": 1.26, "emission_width_at_300_K_eV": 0.86}}, "structure": {"cell": {"a": 8.462, "b": 4.896, "c": 4.402}, "sites": [["Sr", "4c", 0.125, 0.25, 0.2427], ["O", "4c", 0.3705, 0.25, 0.574], ["O", "4c", 0.3798, 0.25, 0.9135]], "relaxed_in": "r²SCAN", "starting_structure": "a calculated one from the Materials Project"}, "ground_state": {"method": "r²SCAN", "program": "our DFT code", "energy_above_hull_meV_per_atom": 23, "magnetic_order": "none"}, "notes_on_the_results": {"notes": ["Aligned by the mean electrostatic potential, HSE06's valence-band top lies 0.86 eV below r²SCAN's, and its conduction-band bottom 0.69 eV above r²SCAN's, whose gap is 2.70 eV with the supercell's settings. Unless it is said below, a deep level stays put while those edges move, so its depth changes by that edge's shift.", "At the level (0/−1) the hole is localised on a bonded pair of O that were 1.49 Å apart. Its energy is taken from the orbital that it empties, in the distorted cell with that orbital filled, since r²SCAN would spread it out, and moves with the valence-band top from r²SCAN to HSE06. It isn't known whether the defect can turn positive, since no starting structure put a second hole into the first one's distortion.", "At a charge of −1, it has 4 Sr at 2.33 to 2.62 Å and 5 O at 2.35 to 2.83 Å, where O had 1 O at 1.50 Å and 2 Sr at 2.54 to 2.57 Å (of which 1 O is now 2.91 Å away), and lies 1.6 Å off the site. At a charge of 0 the defect has the localised hole. It is shared by two O that were already bonded, and hold 48% and 42% of its orbital. Their bond shortens from 1.49 to 1.35 Å. The first O's 4 bonds to Sr, of 2.45 to 2.85 Å, lengthen by between 0.07 and 0.15 Å.", "By these energies the crystal can't form from O₂ at 1000 K and 1 bar (−1.10 eV for O), so the growth that needs the least of that gas is taken, whether or not it is the best.", "At a charge of 0 the defect can capture an electron from the conduction-band bottom, which frees 2.63 eV. The atoms then move, by 2.9 amu^½ Å in mass-weighted distance, and give 1.37 eV to phonons, so the emission peaks at 1.26 eV. Of that relaxation, 0.51 eV is the correction for the cell's size, mostly for the ions' polarisation beyond it. The motion and its forces are only those within the cell. By the forces that set off that motion, the phonons' mean energy is 93 meV, and so the Huang–Rhys factor is 15. That makes the band 0.84 eV wide at half its height in the cold, and 0.86 eV at 300 K. The two states' parabolas cross 0.29 eV up, which is the classical barrier to capture without light. Any error in HSE06's gap passes into these energies. Stiff modes rule the phonons' mean energy, so the Huang–Rhys factor is a lower bound. The electron is taken from its band's edge, though by this method it first traps itself in this crystal, by perhaps 1.86 eV, which would lower the zero-phonon line by as much. In our tests in GaN, this method's emission peaks were 0.15 to 0.9 eV too low.", "By this method a hole also traps itself in the perfect crystal, by 0.99 eV, so no more than the rest of its depth binds it to the defect.", "With the Fermi level less than 1.88 eV below the conduction-band bottom its energy is below zero, so it would form until it had pushed the Fermi level back.", "Only the nearest neighbours are listed, so longer bonds may be left out. HSE06 often makes so wide a gap too narrow, by a few tenths of an eV or, in the widest, by over 2 eV, so levels may lie further from one edge or both than is given, and one just inside the true gap may be missed. The edges' error also passes into the formation energies of charged states, and of those with a shallow or localised carrier.", "The remaining notes are on the crystal's structure and ground state.", "The crystal's relaxation moved far from the starting structure.", "The crystal lies 23 meV per atom above another structure of this formula, one from OQMD in space group C2/c.", "Another structure of this formula, a measured one (COD 1010114) in space group I4/mmm, lies 13 meV per atom below the crystal."]}, "run_times": {"this_property": ["Our DFT code, r²SCAN single point, 2 runs (12 atoms): 8 s (48 k-points) and 10 s (216 k-points) on 4 vCPUs (AMD EPYC).", "Our DFT code, HSE06 single point with band energies (12 atoms, 75 k-points, bands at 3 k-points): 46 s on 16 vCPUs (AMD EPYC).", "Our DFT code, r²SCAN single point with band energies (12 atoms, 108 k-points, bands at 4 k-points): 9 s on 4 vCPUs (AMD EPYC).", "Our DFT code, r²SCAN DFPT Γ-point phonons, permittivity and Born charges with their ground state (12 atoms, 72 k-points, further k-points of its own for the field's response): 20 s on 16 vCPUs (AMD EPYC).", "pydefect, finite-size charge corrections, 20 runs: 2 to 4 s each on 4 vCPUs (AMD EPYC), summing to 54 s.", "Its runs, timed or not, include those on the perfect crystal, and any on an element, but not those behind its hull of competing phases."]}}